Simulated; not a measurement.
{"formula": "Ni3Mn2Sb(PO4)6", "space_group": "P1", "property": "relaxed structure and formation energy", "method": {"name": "r²SCAN+U (U = 2.4 eV on Ni and 1.7 eV on Mn)", "program": "dft", "known_error": "On oxides and halides with a U in our tests, it missed measured formation enthalpies by 0.03 eV per atom and volumes by 1% on average. Its competing phases and elements may have used any of our builds. Put on one zero, their energies agreed within 0.13 meV per atom in nine of ten, but about one magnetic run in fifty ended in another state."}, "notes": ["A learned potential took the relaxation's first steps, and DFT finished it. No distortion of lower symmetry was looked for, except any that an order of spins or orbitals brings, so the crystal may be unstable against one.", "The values with spin–orbit coupling rest on a further run, with no atom moved and the spins started along c. All the others leave it out.", "The hull is built from a list of measured and predicted phases of these elements, in the same method. Most of those were relaxed by a learned potential and then loosely by DFT, which in a few left the potential's cell as it was.", "The energies of the metals with a U, and of O₂, F₂ and Cl₂, each have a shift that is fitted to measured formation enthalpies.", "A label such as Ni1 counts that element's sites, in the structure's order.", "The formation energy is relative to Ni's fitted energy, Mn's fitted energy, rhombohedral Sb, black P (measured enthalpies usually start from red P or else from white P, which lies higher) and O₂'s fitted energy.", "r²SCAN+U can choose the wrong magnetic order, or give one to a crystal that really has none.", "With a U, an order of the d orbitals can distort a crystal far more than it really does."], "caution": "Some of these results are doubtful; see the notes after them.", "values": {"formation_energy_eV_per_atom": -2.022, "energy_above_hull_meV_per_atom": 118, "band_gap_eV": 0.0, "states_at_fermi_level_per_eV_per_atom": 0.05, "unenhanced_sommerfeld_coefficient_mJ_per_K2_per_mol_of_atoms": 0.11, "density_g_per_cm3": 3.77, "volume_Å3_per_atom": 11.95, "magnetic_order": "ferromagnetic", "kind_of_order_is_decided_in_this_method": false, "net_moment_μB_per_formula_unit": 13.0, "formation_energy_with_spin_orbit_eV_per_atom": -2.02, "band_gap_with_spin_orbit_eV": 0.0, "states_at_fermi_level_with_spin_orbit_per_eV_per_atom": 0.05, "dimensions_of_bonding": 3, "is_polar": true, "nearest_neighbours_Å": {"P–O": 1.48, "Ni–O": 1.91, "Sb–O": 1.91, "Mn–O": 1.97}, "neighbours": {"Ni1 and Ni2": "6 O at 1.95 to 2.21 Å [NiO₆ octahedron, uneven bonds, angles 72 to 109°]", "Ni3": "6 O at 1.91 to 2.18 Å [NiO₆ octahedron, uneven bonds, angles 72 to 107°]", "Mn1": "6 O at 1.99 to 2.31 Å", "Mn2": "6 O at 1.97 to 2.42 Å", "Sb": "6 O at 1.91 to 2.05 Å [SbO₆ octahedron, angles 74 to 106°]", "P1, P2, P3, P4, P5 and P6": "4 O at 1.48 to 1.64 Å", "O1, O4, O5, O8, O9, O13, O17, O20 and O24": "1 P at 1.48 to 1.50 Å and 1 Ni at 1.91 to 2.00 Å (P–O–Ni 138 to 159°)", "O2, O3, O6, O7, O11, O14, O18 and O22": "1 P at 1.52 to 1.57 Å, 1 Mn at 1.97 to 2.20 Å and 1 Ni at 2.02 to 2.21 Å", "O10": "1 P at 1.55 Å, 1 Ni at 1.93 Å (P–O–Ni 127°) and 1 Mn at 2.31 Å", "O12, O16 and O21": "1 P at 1.56 to 1.57 Å and 1 Sb at 1.91 to 1.94 Å (P–O–Sb 140 to 156°)", "O15 and O19": "1 P at 1.64 Å, 1 Sb at 2.03 to 2.05 Å and 1 Mn at 2.07 to 2.15 Å", "O23": "1 P at 1.61 Å, 1 Sb at 1.96 Å (P–O–Sb 128°) and 1 Mn at 2.42 Å"}, "shortest_distances_of_other_pairs_Å": {"Ni–Mn": 2.83, "Mn–Sb": 3.05}, "lowest_mixture_of_other_formulas": [{"formula": "Ni2P2O7", "space_group": "P2_1/c", "share_of_atoms": 0.458, "formation_energy_eV_per_atom": -2.1, "structure_is_from": "the Materials Project"}, {"formula": "MnPO4", "space_group": "P2_1/c", "share_of_atoms": 0.333, "formation_energy_eV_per_atom": -2.34, "structure_is_by_analogy": true}, {"formula": "SbO(PO4)", "space_group": "C2/c", "share_of_atoms": 0.194, "formation_energy_eV_per_atom": -2.045, "structure_is_from": "the Materials Project"}, {"formula": "O2", "share_of_atoms": 0.014}], "energy_above_that_mixture_meV_per_atom": 118}, "structure": {"cell": {"a": 8.251, "b": 8.289, "c": 8.542, "alpha": 118.11, "beta": 92.82, "gamma": 117.42}, "sites": [["Ni", "1a", 0, 0, 0], ["Ni", "1a", 0.2253, 0.5854, 0.8131], ["Ni", "1a", 0.4975, 0.9984, 0.5017], ["Mn", "1a", 0.3628, 0.2947, 0.6633], ["Mn", "1a", 0.8613, 0.2776, 0.1473], ["Sb", "1a", 0.7232, 0.5871, 0.3121], ["P", "1a", 0.1234, 0.8245, 0.6306], ["P", "1a", 0.301, 0.5062, 0.1193], ["P", "1a", 0.4155, 0.0763, 0.1929], ["P", "1a", 0.6014, 0.7716, 0.6908], ["P", "1a", 0.8149, 0.5044, 0.9065], ["P", "1a", 0.9075, 0.0952, 0.4123], ["O", "1a", 0.0501, 0.9469, 0.7639], ["O", "1a", 0.1014, 0.3193, 0.0927], ["O", "1a", 0.1106, 0.2518, 0.5659], ["O", "1a", 0.193, 0.7154, 0.684], ["O", "1a", 0.2576, 0.1029, 0.142], ["O", "1a", 0.2736, 0.9936, 0.5932], ["O", "1a", 0.308, 0.4567, 0.9248], ["O", "1a", 0.3214, 0.7161, 0.2568], ["O", "1a", 0.4115, 0.8796, 0.0515], ["O", "1a", 0.4312, 0.1281, 0.3946], ["O", "1a", 0.4545, 0.5884, 0.713], ["O", "1a", 0.4646, 0.4893, 0.1958], ["O", "1a", 0.5084, 0.8418, 0.6043], ["O", "1a", 0.6094, 0.3243, 0.7505], ["O", "1a", 0.6263, 0.2737, 0.2242], ["O", "1a", 0.6852, 0.6529, 0.5515], ["O", "1a", 0.754, 0.1203, 0.483], ["O", "1a", 0.7564, 0.9674, 0.883], ["O", "1a", 0.7952, 0.4619, 0.076], ["O", "1a", 0.8456, 0.7215, 0.9746], ["O", "1a", 0.8635, 0.8619, 0.3351], ["O", "1a", 0.9203, 0.1315, 0.2496], ["O", "1a", 0.9636, 0.629, 0.4242], ["O", "1a", 0.9698, 0.4689, 0.8521]], "relaxed_in": "r²SCAN+U (U = 2.4 eV on Ni and 1.7 eV on Mn)", "before_relaxation": {"source": "a calculated one from the Alexandria database", "space_group": "R3", "cell": {"a": 8.666, "c": 21.141}, "sites": [["Ni", "3a", 0, 0, 0], ["Ni", "3a", 0, 0, 0.2132], ["Ni", "3a", 0, 0, 0.4998], ["Mn", "3a", 0, 0, 0.3574], ["Mn", "3a", 0, 0, 0.8627], ["Sb", "3a", 0, 0, 0.7141], ["P", "9b", 0.0052, 0.7094, 0.1045], ["P", "9b", 0.0408, 0.3686, 0.2736], ["O", "9b", 0.0072, 0.8018, 0.1655], ["O", "9b", 0.0142, 0.1798, 0.2839], ["O", "9b", 0.0195, 0.8383, 0.7787], ["O", "9b", 0.1319, 0.6667, 0.7106], ["O", "9b", 0.1358, 0.4686, 0.3364], ["O", "9b", 0.1517, 0.4583, 0.2154], ["O", "9b", 0.1633, 0.673, 0.0981], ["O", "9b", 0.1672, 0.4742, 0.5999]]}}, "notes_on_the_results": {"notes": ["The states at the Fermi level are averaged over about 0.1 eV. Its bands overlap so little that this average may be what gives it most of them, so they and the Sommerfeld coefficient are only rough.", "The crystal's relaxation began in space group R3 with 36 atoms in the primitive cell, and didn't keep that symmetry.", "Through its 6 O, each Ni shares a face with 1 Mn, and corners with 6 P. Through its 6 O, Mn1 shares faces with 2 Ni, and corners with 6 P. Through its 6 O, Mn2 shares faces with 1 Ni and 1 Sb, and corners with 6 P. Through its 6 O, Sb shares a face with 1 Mn, and corners with 6 P. Through its 4 O, each P shares corners with 3 Ni, 2 Mn and 1 Sb.", "No other structure of this formula was found to lie lower.", "The magnetic order is undecided, since the lowest states are too close to rank with confidence.", "Occupations of the d shells' natural orbitals, out of 1 for each spin, with U = 1.7 eV on Mn and 2.4 eV on Ni: Ni1, majority 1.00 × 2, 0.99, 0.97, 0.96 and minority 1.00 × 2, 0.99, 0.14, 0.12; Ni2, majority 1.00 × 3, 0.99, 0.98 and minority 1.00 × 3, 0.13, 0.11; Ni3, majority 1.00 × 3, 0.99, 0.83 and minority 1.00 × 3, 0.18, 0.14; Mn1, majority 1.00, 0.99 × 2, 0.97, 0.53 and minority 0.19, 0.11, 0.06, 0.05, 0.04. Other sites are left out.", "The electrons with a U may settle in several states, and this is the lowest that a search found in this cell. The orbitals with a U have less symmetry than the starting structure, and the atoms were free to follow.", "Any gap is under 0.05 eV, as the valence and conduction bands touch or nearly do. They are at most 0.03 eV apart.", "With spin–orbit coupling any gap is at most 0.03 eV.", "The crystal comes out as a metal with its U, which suits insulators: a U favours moments, and an order of charges or orbitals that would open a gap can be missed."]}, "run_times": {"relaxation_and_ground_state": ["The learned potential PET-OMat, first guess at the structure, which DFT may not use (36 atoms): 15 s on 4 vCPUs (Intel Xeon).", "r²SCAN+U single point, 67 runs (spin-polarised): from 14 s (36 atoms, 4×4×4 k-mesh, light settings) to 7.5 min (72 atoms, 108 k-points) on 16 vCPUs, summing to 88 min.", "r²SCAN+U search for the lowest filling of the orbitals, 2 runs (36 atoms, spin-polarised, light settings): 2.9 min (8 k-points) and 3.9 min (9 k-points) on 4 vCPUs.", "r²SCAN+U search for the lowest filling of the orbitals (72 atoms, 4 k-points, spin-polarised, light settings): 59 s on 16 vCPUs (AMD EPYC).", "r²SCAN+U relaxation, 15 runs (spin-polarised): from 94 s (36 atoms, 98 k-points, 8 steps) to 32 min (72 atoms, 60 k-points, 36 steps) on 16 vCPUs, summing to 92 min.", "r²SCAN+U single point, 13 runs (spin-polarised, light settings): from 42 s (36 atoms, 4×4×4 k-mesh) to 4.9 min (72 atoms, 32 k-points) on 16 vCPUs, summing to 27 min.", "r²SCAN+U relaxation, with its SCF unconverged (36 atoms, 98 k-points, spin-polarised, 5 steps): 33 min on 16 vCPUs (Intel Xeon).", "r²SCAN+U relaxation (36 atoms, 98 k-points, spin-polarised, 34 steps): 1.8 h on 32 vCPUs (AMD EPYC).", "r²SCAN+U single point with band energies, 3 runs (36 atoms, 6×6×6 k-mesh, spin-polarised): from 2.9 min (bands at 14 k-points) to 11 min (bands at 260 k-points) on 16 vCPUs, summing to 19 min.", "r²SCAN+U single point with density of states (36 atoms, 48 k-points, 384-point k-mesh for the density of states, spin-polarised): 9.1 min on 16 vCPUs (Intel Xeon).", "r²SCAN+U+SOC single point with density of states (36 atoms, 48 k-points, 384-point k-mesh for the density of states): 74 min on 16 vCPUs (AMD EPYC).", "r²SCAN+U+SOC single point with band energies (36 atoms, 48 k-points, bands at 19 k-points): 3.1 min on 16 vCPUs (AMD EPYC).", "Together these used 151 vCPU-hours."]}}